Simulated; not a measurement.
{"formula": "BaCaNi", "space_group": "P2_1/m", "property": "optical response and colour of a metal", "method": {"name": "r²SCAN+rVV10", "program": "dft", "known_error": "In our tests on 21 metals, its reflectance near 633 nm missed the measured one by 4 percentage points in the median, but by 19 to 28 in copper, TiN and AuAl₂, and in an earlier test by 38 in VN."}, "notes": ["The spectrum is that of independent particles, without local fields or spin–orbit coupling. The free electrons' damping isn't calculated, but taken as 0.1 eV. The transitions between bands are smeared by 0.1 eV, and their lifetimes, which would smooth peaks and dips, are left out.", "A reflectance is a flat surface's at normal incidence, and the colour is that of its mirror reflection in daylight. They and ε are means over polarisations. The film is free-standing and has that mean ε, and the sunlight is AM1.5G. The sphere is far smaller than the wavelength, and a value for a range is a mean over photon energy. The dip is the lowest clear local minimum from 390 to 750 nm, and its place is only rough.", "Local fields would change ε most for light polarised perpendicular to its layers.", "The lowest plasmon is taken as the first energy at which ε₁ rises through zero with an ε₂ under 2, or under 5 if that zero is sharp. The strongest peak of energy loss can lie far higher."], "values": {"unscreened_plasma_energy_of_free_electrons_eV": 1.96, "least_unscreened_plasma_energy_over_polarisations_eV": 1.88, "polarisation_of_plasmon_and_onset": "in the direction in which the crystal conducts best", "lowest_plasmon_eV": 6.0, "interband_onset_eV": null, "reflectance_percent": {"450 nm": 53, "550 nm": 47, "633 nm": 53, "650 nm": 54}, "permittivity_at_633_nm": {"ε1": -4.2, "ε2": 12}, "dip_in_reflectance": {"wavelength_nm": 540, "reflectance_percent": 47}, "interband_ε2": {"0.5 eV": 51, "0.75 eV": 32, "1 eV": 24, "1.25 eV": 17, "1.5 eV": 18, "2 eV": 11, "3 eV": 6.3, "5 eV": 2.5}, "plasmonic_quality_−ε1/ε2_at_633_nm": 0.36, "colour_CIELAB": {"L*": 75, "a*": 5, "b*": -3, "C*": 6}, "sunlight_absorbed_by_an_opaque_piece_percent": 45, "daylight_through_a_10_nm_film_percent": 40, "width_of_hyperbolic_range_eV": 0.0, "absorption_of_a_small_sphere_in_water_um2_per_um3": {"400 to 700 nm": 29, "700 to 1350 nm": 8.1}, "mean_interband_ε2_from_800_to_2500_nm": 26}, "structure": {"cell": {"a": 6.074, "b": 4.157, "c": 8.333, "beta": 100.35}, "sites": [["Ba", "2e", 0.2071, 0.25, 0.3182], ["Ca", "2e", 0.3216, 0.25, 0.8622], ["Ni", "2e", 0.8993, 0.25, 0.9744]], "relaxed_in": "r²SCAN+rVV10", "starting_structure": "a calculated one from the Alexandria database"}, "ground_state": {"method": "r²SCAN+rVV10", "program": "dft", "energy_above_hull_meV_per_atom": 67, "magnetic_order": "none"}, "notes_on_the_results": {"notes": ["The free electrons' plasma energy is 1.96 eV (2.1 at 16° from a, 1.9 at 26° from c and 1.9 along b). The plasmon is given for light polarised in the direction in which the crystal conducts best. With the transitions between bands, the lowest plasmon lies at 6.00 eV, where that polarisation's ε₁ rises through zero and ε₂, with the free electrons' part, is 1.9.", "For light polarised in the direction in which the crystal conducts best, the ε₂ of the transitions between bands is already over 1 at 0.3 eV, the lowest energy that is looked at, so no onset is given. A clear window, in which it stays under 1 just above the plasmon, is looked for only where the plasmon lies under 5 eV.", "At 633 nm, by axis, ε is −7.1 + 14i along b, −2.9 + 12i nearly perpendicular to the ab plane and −2.5 + 9.8i at 4° from a. Depending on the polarisation, the reflectance runs from 48 to 60%, a contrast of 12 points.", "Between 0.5 and 5 eV, a small sphere of it in water absorbs with its most prominent peak at 4.06 eV, where its cross-section for each volume is 124 μm² per μm³ and ε is −2.6 + 2.1i for the polarisation that absorbs most. The sphere's plasmon needs ε₁ near −3.5 and a small ε₂.", "From 7.14 eV to 7.70 eV, ε₁ is negative for one polarisation and positive for another, and that is the widest of several such stretches. But to count as hyperbolic it has to be larger in size than ε₂ in both, and no such range is 0.05 eV wide. Within that stretch it comes nearest at 7.36 eV, where ε is −0.44 + 1.3i at 3° from c and 0.16 + 1.4i nearly perpendicular to the bc plane."]}, "run_times": {"this_property": ["r²SCAN+rVV10 single point with independent-particle optics (6 atoms, 280 k-points, 86 empty bands): 39 min on 4 vCPUs (AMD EPYC)."]}}